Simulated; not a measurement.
{"formula": "Nb2Co5ZnB2", "space_group": "P4/mbm", "property": "orbital make-up of the electronic states", "method": {"name": "r²SCAN, with Löwdin's projections of the states", "program": "our DFT code", "known_error": "In our tests on 61 crystals, our DFT code and VASP agreed within 0.05 eV on a centre and 1 point on a share nine times in ten, but another choice of orbitals often changes a share by 10 to 60% of itself, and typically moves a centre by 0.1 eV, or by 0.3 for an early metal's d and 0.7 for a metal's p."}, "notes": ["Our DFT code projects the states on free atoms' orbitals, made orthogonal by Löwdin's method, and our own script averages over energy, so counts and shares are approximate.", "A shell's centre is the mean energy of the middle 80% of its filled states, over all its element's atoms, and its marks are the means around their 10% and 90% points. Its count includes its share of the bonds, so a formally empty shell has one too.", "In our tests against measurement (in arXiv:1505.05245 and arXiv:2007.11150), r²SCAN put the d states of Zn and Cd 1.6 to 3.2 eV too high.", "Energies are from the Fermi level, and states are counted down to −12 eV, or −17 for Nb 4d, Zn 3d and B 2p. A shell may have gaps between its marks, so its centre is a mean and needn't be a level. Weight in a distant band can pull a mark far out, and the centre too.", "Densities of states are of both spins, and are converged to about 5%, except beside narrow peaks and in dips. Those at the Fermi level are averaged over about 0.1 eV, so beside a steep edge they take in its tail.", "The rest of the states lies in shells that aren't named, such as most elements' outer s, or in no orbital, as between the atoms. Most metals' empty p shells aren't projected on, so their neighbours' counts and shares take in part of that weight.", "The remaining notes are on the crystal's structure and ground state.", "r²SCAN puts the magnetic metals Cr, Fe and Co too low in energy beside many of their compounds, so one that has been made can seem unstable, most of all where that element is among its competing phases.", "r²SCAN can give a metal moments that are too large, or that the real one lacks, and can choose the wrong order."], "values": {"filled_shells": {"Nb 4d": {"electrons_per_atom": 4.3, "centre_eV": -2.97, "lower_mark_eV": -6.1, "upper_mark_eV": -0.7}, "Co 3d": {"electrons_per_atom": 7.8, "centre_eV": -2.34, "lower_mark_eV": -4.6, "upper_mark_eV": -0.8}, "Zn 3d": {"electrons_per_atom": 9.9, "centre_eV": -7.15, "lower_mark_eV": -7.4, "upper_mark_eV": -6.6}, "B 2p": {"electrons_per_atom": 2.8, "centre_eV": -4.43, "lower_mark_eV": -6.9, "upper_mark_eV": -1.6}}, "states_at_the_fermi_level_per_eV_per_atom": 0.58, "mean_states_per_eV_per_atom_in_ranges_from_the_fermi_level": {"−1.5 to 0 eV": 0.95, "−0.3 to 0 eV": 0.59, "0 to 0.3 eV": 0.52, "0 to 1.5 eV": 0.66}, "shares_at_the_fermi_level_percent": {"Co 3d": 55, "Nb 4d": 31, "B 2p": 5, "the rest": 9}, "states_at_the_fermi_level_per_eV_per_atom_of_its_element": {"Nb 4d": 0.9, "Co 3d": 0.64, "Zn 3d": 0.019, "B 2p": 0.14}}, "structure": {"cell": {"a": 8.752, "c": 2.86}, "sites": [["Nb", "4g", 0.1771, 0.6771, 0], ["Co", "2c", 0, 0.5, 0.5], ["Co", "8j", 0.068, 0.2216, 0.5], ["Zn", "2a", 0, 0, 0], ["B", "4g", 0.3791, 0.8791, 0]], "relaxed_in": "r²SCAN", "starting_structure": "a calculated one from the Alexandria database"}, "ground_state": {"method": "r²SCAN", "program": "our DFT code", "energy_above_hull_meV_per_atom": 54, "magnetic_order": "antiferromagnetic"}, "notes_on_the_results": {"notes": ["Within 1.5 eV of the Fermi level the density of states, per eV and atom and averaged over about 0.1 eV, is highest (1.43) at −1.45 eV. Within 1.5 eV of the Fermi level it is lowest (0.36) at +0.70 eV."]}, "run_times": {"this_property": ["Our DFT code, r²SCAN single point with density of states (40 atoms, 96 k-points, 768-point k-mesh for the density of states, spin-polarised): 7.3 min on 16 vCPUs (AMD EPYC)."]}}